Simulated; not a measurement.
{"formula": "Pb3Mn2PaO9", "space_group": "P-3m1", "property": "band gap", "method": {"name": "HSE06, without phonons or spin–orbit coupling", "program": "dft", "known_error": "In our tests on 44 magnetic insulators of 3d metals, HSE06 missed the measured gap, mostly an edge of absorption, by 0.7 eV on average, and was usually too wide."}, "notes": ["Spin–orbit coupling, which is left out, may narrow this gap, as it does those of UO₃'s forms by 0.4 to 1.0 eV (Wei et al., 2025).", "Without it, HSE06's gaps for four of those are 0.3 to 1.3 eV wider than the measured ones.", "HSE06 can hold up moments and open a false gap in a compound that is really a metal, as many with one d electron or a mixed valence are.", "HSE06 with spin–orbit coupling isn't set up here for magnets.", "The remaining notes are on the crystal's structure and ground state.", "Few compounds of Pa have been made, so a missing competing phase is likelier than usual.", "r²SCAN+U can choose the wrong magnetic order, or give one to a crystal that really has none."], "caution": "The crystal's structure or ground state is in some doubt; see the notes after the results.", "structure": {"cell": {"a": 5.678, "c": 7.203}, "sites": [["Pb", "1a", 0, 0, 0], ["Pb", "2d", "1/3", "2/3", 0.2662], ["Mn", "2d", "1/3", "2/3", 0.8351], ["Pa", "1b", 0, 0, 0.5], ["O", "3e", 0.5, 0, 0], ["O", "6i", 0.1711, 0.8289, 0.687]], "relaxed_in": "r²SCAN+U (U = 1.7 eV on Mn)", "starting_structure": "a calculated one from the Alexandria database"}, "values": {"band_gap_eV": 0.55, "gap_type": "direct", "valence_top_at": "L", "conduction_bottom_at": "L", "least_direct_gap_eV": 0.55, "band_gap_with_spin_orbit_eV": null, "sizes_of_the_largest_moments_within_atomic_spheres_μB": {"Mn": 3.04, "O": 0.13}}, "ground_state": {"method": "r²SCAN+U", "program": "dft", "energy_above_hull_meV_per_atom": 77, "band_gap_eV": 0.0, "band_gap_with_spin_orbit_eV": 0.0, "magnetic_order": "ferromagnetic"}, "notes_on_the_results": {"notes": ["Both edges belong to the majority spin.", "The structure was relaxed as a metal's, since r²SCAN+U leaves it no gap.", "The remaining notes are on the crystal's structure and ground state.", "The gap depends on the magnetic order: on the k-points of the final runs in r²SCAN+U, an order with opposed spins at +4.8 meV per Mn has a gap of about 0.9 eV, where the given order has none.", "A distortion to a lower symmetry strains the crystal by up to 1.5% and shifts atoms by up to 0.09 Å, which is averaged out in the structure that is given.", "The crystal comes out as a metal with its U, which suits insulators: a U favours moments, and an order of charges or orbitals that would open a gap can be missed."]}, "run_times": {"this_property": ["HSE06 single point with band energies, 3 runs (15 atoms, 75 k-points, spin-polarised): from 6.7 min (bands at 5 k-points) to 11 min (bands at 14 k-points) on 16 vCPUs (Intel Xeon), summing to 25 min.", "PBEsol+U single point, 2 runs (15 atoms, 18 k-points, spin-polarised): 13 to 21 s each on 4 vCPUs (Intel Xeon).", "PBEsol+U search for the lowest filling of the orbitals (15 atoms, 18 k-points, spin-polarised, light settings): 12 s on 4 vCPUs (Intel Xeon).", "Together these used 6.8 vCPU-hours."]}}